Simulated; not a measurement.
{"material": "amorphous SiO₂/largely crystalline HfO₂ with an oxide layer of 75% Li and 25% Ca", "family": "dipole layers between amorphous silica and largely crystalline hafnia", "design": {"dopant": "Li", "codopant": "Ca", "share": 25}, "added_cations_1e14_per_cm2": {"Ca": 1.81, "Li": 5.44}, "method": "Learned potentials made this structure. NEP89 quenched the two films, and PET-MAD relaxed them, and then, with every mass set to 25 u, melted the middle of the stack at 5000 K, held it at 3200 K for 4.5 ps, cooled it to 1400 K in 9 ps and then to 100 K, and relaxed it. r²SCAN at 500 eV (PAW, Γ point, dipole correction) then relaxed it for up to 12 steps, towards 0.12 eV/Å. Atoms tagged 0 stayed where the potentials put them, and those tagged 2 moved as one body. The undoped stacks' and crystalline oxides' values were calculated beforehand in the DFT code, with the same PAW files. A threshold shift is the vacuum step of a blank, which is the same stack with a layer of HfO₂, less this stack's.", "check_against_measurements": "This method missed its check: for six elements, differences between mean shifts were 0.32 V off, where 0.25 was allowed and predicting no change gives 0.44. That supports a large change's direction, and not its size. The other quantities are unchecked. No measured shift was compared for Ca. No measured shift was compared for Li.", "limits": "There is no silicon channel, gate metal or fixed charge, and the layer was put at the interface by hand. The potentials have no explicit long-range electrostatics. PET-MAD's energies favour large dipoles more than r²SCAN's do, so it probably exaggerates differences between layers. The slab's free faces can set its gap. The melt's height is fixed by an assumed volume for each oxide, which the added thickness mostly repeats.", "note": "This is one small glass. Its step scatters from glass to glass by 0.6 to 1.2 V, depending on the layer, so only the mean of many is a prediction. A state's shares are as the DFT code divides it among the atoms, and another division would give other shares.", "zero_of_the_shifts": "The blank only adds HfO₂ to HfO₂, which should shift nothing, yet its vacuum step lies 0.26 ± 0.05 V from that of the stack with no layer, for an unknown cause. So the zero of these shifts is unsure by about that much, and those from the blank were mostly more negative than the measured ones.", "threshold_shift_of_all_cells_V": {"mean": -0.872, "standard_error": 0.086, "cells": 127, "mean_from_the_stack_with_no_layer": -0.613}, "r2SCAN": {"vacuum_step_hafnia_less_silica_eV": -0.503, "slab_gap_eV": 3.935, "highest_filled_state_shares": {"Si": 0.01, "O": 0.91, "Hf": 0.05, "Ca": 0.0, "Li": 0.04}, "lowest_empty_state_shares": {"Si": 0.0, "O": 0.39, "Hf": 0.61, "Ca": 0.0, "Li": 0.0}, "threshold_shift_V": -1.005, "largest_force_left_eV_per_angstrom": 0.101, "dopants": {"Ca": {"effective_coordination_number": 4.88, "oxygen_bond_angstrom": 2.361, "share_of_its_oxygens_on_Si": 0.8, "share_of_its_oxygens_on_Hf": 0.6}, "Li": {"effective_coordination_number": 3.17, "oxygen_bond_angstrom": 1.969, "share_of_its_oxygens_on_Si": 0.56, "share_of_its_oxygens_on_Hf": 0.72}}, "Si_O_Si_bridges": 40, "oxygens_on_one_Si": 16, "O_O_bonds": 0}, "structure_from_the_learned_potentials": {"cell_angstrom": [10.5, 10.5, 28.0], "elements": "Si O O O O O O Si O Si O O Si O Si Si O O O O O O O Si O Si Si Si O Si O O Si O Si O O O Si Si O O O O O O Si Si O O O O O O Si Si O O O O O Si Si O O O O Si O Si O Si O Hf Hf O Hf Hf Hf O O Hf Hf O O Hf Hf O Hf O O O O O O O Hf O Hf Hf O O O Hf O O O O O O Hf O O Hf O O O Hf O O O Hf O O O Hf O Hf O O O O O O O Hf Hf O Hf Hf O O O O Ca Ca Li Li O O O Li Li Li O O Li", "tags": "0001010101010001011001101010100111000001011010011110001100101100101111101222212122212212112121222111122122112211111112222221122111212121122121111111111111111", "positions_angstrom": [[4.192, 7.309, 6.533], [10.113, 2.678, 7.209], [5.676, 0.878, 5.411], [0.726, 4.122, 19.094], [7.445, 2.252, 6.917], [2.275, 8.085, 13.379], [2.158, 2.069, 6.688], [3.697, 7.66, 14.024], [2.629, 6.923, 6.306], [0.618, 2.917, 16.926], [1.363, 6.406, 8.634], [2.432, 5.844, 11.101], [7.486, 5.762, 8.868], [6.693, 7.176, 8.755], [5.198, 10.013, 6.23], [8.263, 0.335, 10.016], [8.448, 8.192, 6.667], [7.807, 5.134, 10.338], [8.44, 6.567, 12.431], [10.499, 6.681, 6.266], [5.989, 3.708, 5.544], [3.384, 2.854, 10.727], [0.784, 7.796, 11.16], [3.377, 1.341, 7.484], [10.45, 1.503, 13.126], [1.363, 6.176, 7.006], [0.213, 0.728, 11.776], [5.959, 2.256, 6.294], [6.395, 10.38, 13.168], [1.162, 3.162, 7.37], [6.44, 9.789, 7.252], [9.483, 4.164, 12.541], [1.12, 6.415, 10.29], [1.328, 10.106, 12.107], [8.837, 1.728, 7.514], [5.156, 6.067, 6.174], [8.263, 9.516, 9.07], [6.666, 4.734, 7.914], [5.213, 7.354, 9.372], [9.545, 8.687, 15.18], [4.788, 8.552, 5.627], [5.02, 1.857, 12.363], [4.842, 5.978, 10.194], [4.737, 2.256, 7.394], [6.779, 0.619, 10.684], [1.644, 3.34, 8.925], [6.424, 5.077, 6.32], [6.482, 1.193, 12.226], [7.629, 2.182, 12.658], [0.312, 2.592, 15.35], [10.35, 8.775, 13.747], [8.926, 6.031, 8.184], [8.643, 1.626, 9.122], [3.774, 10.405, 6.9], [3.824, 2.95, 12.299], [8.975, 5.369, 11.52], [4.245, 7.67, 8.131], [7.83, 5.786, 5.819], [5.262, 8.524, 10.45], [1.404, 4.589, 6.683], [9.28, 7.171, 15.657], [0.997, 8.579, 12.577], [8.938, 6.659, 6.674], [8.978, 0.225, 6.902], [9.372, 0.084, 11.154], [2.813, 1.052, 8.981], [10.346, 5.5, 10.606], [2.192, 2.224, 9.912], [0.908, 1.789, 10.772], [3.997, 5.819, 11.564], [4.423, 6.946, 12.703], [8.029, 9.513, 7.46], [6.11, 4.034, 17.019], [9.532, 1.368, 22.162], [4.284, 9.202, 21.061], [0.786, 7.763, 22.585], [6.033, 1.367, 22.162], [9.02, 2.757, 13.981], [9.532, 6.618, 22.161], [4.346, 9.42, 18.759], [2.534, 8.085, 20.768], [7.782, 9.205, 21.064], [2.534, 6.614, 22.158], [4.193, 4.386, 18.726], [0.78, 5.322, 22.528], [0.783, 3.951, 21.059], [9.559, 5.293, 18.514], [7.778, 5.324, 22.534], [2.587, 0.317, 18.257], [0.815, 9.592, 18.947], [7.784, 2.517, 22.588], [5.582, 6.897, 17.382], [6.034, 2.837, 20.773], [9.955, 9.621, 16.453], [7.784, 7.766, 22.588], [4.282, 7.763, 22.587], [7.782, 3.954, 21.062], [0.606, 1.542, 17.877], [6.586, 0.118, 15.167], [6.012, 0.23, 18.433], [7.849, 9.417, 18.916], [2.533, 2.835, 20.767], [4.281, 2.514, 22.587], [4.076, 8.216, 16.839], [7.778, 0.075, 22.537], [9.521, 0.115, 20.577], [8.028, 4.019, 15.129], [5.848, 1.487, 16.545], [0.786, 2.513, 22.586], [2.529, 0.11, 20.576], [2.252, 5.373, 18.48], [6.108, 9.378, 16.751], [3.03, 7.079, 18.026], [4.212, 2.915, 16.97], [6.662, 6.596, 14.834], [3.407, 6.754, 15.321], [4.271, 3.744, 15.262], [0.784, 9.201, 21.06], [9.532, 8.089, 20.773], [6.028, 0.114, 20.576], [0.78, 0.072, 22.529], [4.283, 3.952, 21.06], [2.53, 5.36, 20.575], [2.512, 9.463, 16.792], [2.864, 1.487, 16.584], [6.033, 6.615, 22.161], [6.027, 5.364, 20.575], [6.135, 5.352, 18.491], [7.958, 1.308, 18.135], [0.533, 6.483, 18.098], [4.284, 0.072, 22.532], [7.939, 6.383, 17.928], [6.034, 8.088, 20.773], [4.376, 1.449, 18.664], [9.521, 5.364, 20.576], [7.721, 2.884, 16.859], [9.547, 10.461, 18.345], [9.533, 2.839, 20.773], [2.533, 1.365, 22.159], [7.283, 7.538, 16.366], [4.283, 5.321, 22.531], [4.598, 8.857, 14.646], [7.742, 4.069, 18.96], [9.659, 3.695, 17.228], [6.652, 7.899, 12.843], [1.843, 1.075, 14.64], [0.873, 3.293, 12.4], [5.856, 4.807, 15.084], [8.106, 1.395, 15.321], [2.541, 2.648, 13.173], [1.978, 3.946, 16.943], [1.252, 8.164, 17.704], [8.437, 5.855, 14.332], [2.885, 4.886, 15.219], [7.943, 9.097, 14.9], [4.38, 4.474, 12.371], [5.138, 10.22, 10.019]]}, "structure_after_r2SCAN": {"cell_angstrom": [10.5, 10.5, 28.0], "elements": "Si O O O O O O Si O Si O O Si O Si Si O O O O O O O Si O Si Si Si O Si O O Si O Si O O O Si Si O O O O O O Si Si O O O O O O Si Si O O O O O Si Si O O O O Si O Si O Si O Hf Hf O Hf Hf Hf O O Hf Hf O O Hf Hf O Hf O O O O O O O Hf O Hf Hf O O O Hf O O O O O O Hf O O Hf O O O Hf O O O Hf O O O Hf O Hf O O O O O O O Hf Hf O Hf Hf O O O O Ca Ca Li Li O O O Li Li Li O O Li", "tags": "0001010101010001011001101010100111000001011010011110001100101100101111101222212122212212112121222111122122112211111112222221122111212121122121111111111111111", "positions_angstrom": [[4.192, 7.309, 6.533], [10.113, 2.678, 7.209], [5.676, 0.878, 5.411], [0.557, 3.837, 18.878], [7.445, 2.252, 6.917], [2.196, 8.07, 13.292], [2.158, 2.069, 6.688], [3.62, 7.601, 13.904], [2.629, 6.923, 6.306], [0.454, 2.688, 16.836], [1.363, 6.406, 8.634], [2.395, 5.796, 11.066], [7.486, 5.762, 8.868], [6.693, 7.176, 8.755], [5.198, 10.013, 6.23], [8.169, 0.348, 9.992], [8.448, 8.192, 6.667], [7.784, 5.099, 10.316], [8.44, 6.572, 12.354], [10.499, 6.681, 6.266], [5.989, 3.708, 5.544], [3.328, 2.816, 10.762], [0.719, 7.752, 11.074], [3.377, 1.341, 7.484], [10.366, 1.511, 12.982], [1.363, 6.176, 7.006], [0.118, 0.684, 11.67], [5.959, 2.256, 6.294], [6.278, 10.293, 12.99], [1.162, 3.162, 7.37], [6.44, 9.789, 7.252], [9.37, 4.131, 12.548], [1.081, 6.354, 10.266], [1.23, 10.068, 12.04], [8.837, 1.728, 7.514], [5.156, 6.067, 6.174], [8.263, 9.516, 9.07], [6.666, 4.734, 7.914], [5.213, 7.354, 9.372], [9.366, 8.554, 15.013], [4.788, 8.552, 5.627], [4.906, 1.824, 12.418], [4.82, 5.952, 10.14], [4.737, 2.256, 7.394], [6.648, 0.638, 10.566], [1.644, 3.34, 8.925], [6.424, 5.077, 6.32], [6.356, 1.163, 12.138], [7.538, 2.13, 12.512], [0.133, 2.351, 15.267], [10.23, 8.706, 13.621], [8.926, 6.031, 8.184], [8.643, 1.626, 9.122], [3.774, 10.405, 6.9], [3.727, 2.95, 12.357], [8.946, 5.328, 11.498], [4.245, 7.67, 8.131], [7.83, 5.786, 5.819], [5.261, 8.512, 10.454], [1.404, 4.589, 6.683], [9.151, 7.035, 15.492], [0.908, 8.531, 12.492], [8.938, 6.659, 6.674], [8.978, 0.225, 6.902], [9.24, 0.04, 11.15], [2.813, 1.052, 8.981], [10.34, 5.403, 10.603], [2.16, 2.205, 9.91], [0.819, 1.693, 10.626], [3.959, 5.782, 11.498], [4.364, 6.955, 12.576], [8.029, 9.513, 7.46], [5.888, 3.836, 16.823], [9.336, 1.102, 21.965], [4.088, 8.935, 20.864], [0.589, 7.496, 22.389], [5.837, 1.1, 21.966], [8.88, 2.623, 13.921], [9.336, 6.351, 21.964], [4.163, 9.169, 18.581], [2.338, 7.819, 20.572], [7.586, 8.938, 20.868], [2.338, 6.348, 21.961], [4.009, 4.138, 18.542], [0.584, 5.056, 22.331], [0.587, 3.685, 20.863], [9.378, 5.046, 18.329], [7.582, 5.058, 22.338], [2.354, 0.08, 18.069], [0.607, 9.323, 18.757], [7.588, 2.25, 22.391], [5.436, 6.714, 17.239], [5.837, 2.571, 20.576], [9.727, 9.497, 16.283], [7.588, 7.5, 22.392], [4.086, 7.497, 22.39], [7.586, 3.688, 20.866], [0.477, 1.303, 17.77], [6.367, -0.08, 15.01], [5.818, 0.025, 18.261], [7.683, 9.135, 18.723], [2.337, 2.568, 20.571], [4.085, 2.247, 22.39], [3.919, 8.024, 16.735], [7.582, -0.191, 22.34], [9.325, -0.151, 20.38], [7.876, 3.877, 15.057], [5.659, 1.279, 16.397], [0.59, 2.247, 22.389], [2.333, -0.156, 20.379], [2.083, 5.119, 18.302], [5.982, 9.186, 16.618], [2.861, 6.813, 17.825], [4.008, 2.682, 16.771], [6.525, 6.44, 14.672], [3.338, 6.595, 15.119], [4.146, 3.44, 15.015], [0.588, 8.935, 20.863], [9.336, 7.823, 20.576], [5.832, -0.152, 20.38], [0.584, -0.194, 22.333], [4.087, 3.686, 20.863], [2.334, 5.094, 20.378], [2.307, 9.207, 16.632], [2.688, 1.235, 16.385], [5.837, 6.348, 21.965], [5.831, 5.097, 20.378], [5.939, 5.129, 18.298], [7.741, 1.065, 17.985], [0.358, 6.219, 17.93], [4.088, -0.194, 22.336], [7.77, 6.096, 17.7], [5.838, 7.822, 20.576], [4.163, 1.216, 18.477], [9.325, 5.098, 20.379], [7.501, 2.679, 16.727], [9.337, 10.221, 18.195], [9.337, 2.573, 20.576], [2.337, 1.099, 21.963], [7.136, 7.351, 16.22], [4.087, 5.055, 22.334], [4.5, 8.803, 14.551], [7.531, 3.813, 18.761], [9.471, 3.424, 17.099], [6.607, 7.846, 12.697], [1.688, 0.955, 14.438], [0.702, 3.289, 12.344], [5.735, 4.599, 14.9], [7.885, 1.232, 15.139], [2.355, 2.697, 13.11], [1.84, 3.699, 16.76], [1.084, 7.899, 17.525], [8.327, 5.714, 14.203], [2.79, 4.674, 14.966], [7.766, 8.932, 14.701], [4.332, 4.466, 12.353], [4.991, 10.197, 10.033]]}, "run_times": ["melt and quench of 2 cells with the learned potential PET-MAD, 64 runs (157 atoms): 1,968 to 5,883 s each on 4 vCPUs (AMD EPYC, Intel Xeon).", "r²SCAN relaxation, 127 runs (157 atoms): 94 to 970 s each on 16 vCPUs (AMD EPYC, Intel Xeon).", "HSE06 single point, 4 runs (157 atoms): 369 to 795 s each on 16 vCPUs (AMD EPYC, Intel Xeon)."]}